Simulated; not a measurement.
{"material": "amorphous SiO₂/largely crystalline HfO₂ with an oxide layer of 50% Li and 50% P", "family": "dipole layers between amorphous silica and largely crystalline hafnia", "design": {"dopant": "Li", "codopant": "P", "share": 50}, "added_cations_1e14_per_cm2": {"Li": 3.63, "P": 3.63}, "method": "Learned potentials made this structure. NEP89 quenched the two films, and PET-MAD relaxed them, and then, with every mass set to 25 u, melted the middle of the stack at 5000 K, held it at 3200 K for 4.5 ps, cooled it to 1400 K in 9 ps and then to 100 K, and relaxed it. r²SCAN at 500 eV (PAW, Γ point, dipole correction) then relaxed it for up to 12 steps, towards 0.12 eV/Å. Atoms tagged 0 stayed where the potentials put them, and those tagged 2 moved as one body. The undoped stacks' and crystalline oxides' values were calculated beforehand in the DFT code, with the same PAW files. A threshold shift is the vacuum step of a blank, which is the same stack with a layer of HfO₂, less this stack's. In trials with P alone, no chain of bonds joined the silica to the hafnia in 3 of 16 cells. The shift of such a cell is that of two separate faces with the oxide between them, and not of a bonded gate stack.", "check_against_measurements": "This method missed its check: for six elements, differences between mean shifts were 0.32 V off, where 0.25 was allowed and predicting no change gives 0.44. That supports a large change's direction, and not its size. The other quantities are unchecked. No measured shift was compared for Li. No measured shift was compared for P.", "limits": "There is no silicon channel, gate metal or fixed charge, and the layer was put at the interface by hand. The potentials have no explicit long-range electrostatics. PET-MAD's energies favour large dipoles more than r²SCAN's do, so it probably exaggerates differences between layers. The slab's free faces can set its gap. The melt's height is fixed by an assumed volume for each oxide, which the added thickness mostly repeats.", "note": "This is one small glass. Its step scatters from glass to glass by 0.6 to 1.2 V, depending on the layer, so only the mean of many is a prediction. A state's shares are as the DFT code divides it among the atoms, and another division would give other shares.", "zero_of_the_shifts": "The blank only adds HfO₂ to HfO₂, which should shift nothing, yet its vacuum step lies 0.26 ± 0.05 V from that of the stack with no layer, for an unknown cause. So the zero of these shifts is unsure by about that much, and those from the blank were mostly more negative than the measured ones.", "threshold_shift_of_all_cells_V": {"mean": -0.717, "standard_error": 0.1, "cells": 127, "mean_from_the_stack_with_no_layer": -0.445}, "r2SCAN": {"vacuum_step_hafnia_less_silica_eV": -0.354, "slab_gap_eV": 4.325, "highest_filled_state_shares": {"O": 0.95, "Si": 0.0, "Hf": 0.01, "P": 0.03, "Li": 0.01}, "lowest_empty_state_shares": {"O": 0.67, "Si": 0.31, "Hf": 0.01, "P": 0.0, "Li": 0.01}, "threshold_shift_V": -1.437, "largest_force_left_eV_per_angstrom": 0.077, "dopants": {"Li": {"effective_coordination_number": 2.8, "oxygen_bond_angstrom": 1.978, "share_of_its_oxygens_on_Si": 0.09, "share_of_its_oxygens_on_Hf": 0.82}, "P": {"effective_coordination_number": 3.96, "oxygen_bond_angstrom": 1.541, "share_of_its_oxygens_on_Si": 0.0, "share_of_its_oxygens_on_Hf": 0.88}}, "Si_O_Si_bridges": 48, "oxygens_on_one_Si": 0, "O_O_bonds": 0}, "structure_from_the_learned_potentials": {"cell_angstrom": [10.5, 10.5, 29.0], "elements": "O O Si O Si O Si O O O O Si O Si O O Si O O O O O O Si O O O O Si O O O Si Si Si O O Si O O Si O Si O O Si Si O O Si O Si Si O Si Si O O O O O O O O O O O Si O O Si Si Hf O O Hf O Hf Hf O O O O O O Hf O Hf O O O O O Hf Hf O Hf Hf O O Hf Hf O O Hf Hf Hf O O Hf O Hf O O O O O O Hf Hf O O O Hf O Hf O O O O O O O O O O O O Hf O O O Hf Hf O P O Li O O Li Li O O O Li O P P O O O O P", "tags": "11100011000100101010111111001111011110100100110001010000101110011011010122222211221222221121222212211121121121211122221212121121112111112112112111111111111111111111", "positions_angstrom": [[7.045, 2.669, 10.483], [3.51, 5.553, 9.987], [0.598, 6.229, 10.936], [10.055, 2.446, 9.035], [4.059, 4.326, 6.085], [10.076, 6.903, 7.877], [3.426, 6.156, 11.486], [8.937, 0.396, 10.24], [9.13, 8.247, 5.998], [6.52, 6.773, 7.84], [8.006, 0.011, 5.93], [4.371, 8.845, 10.669], [5.602, 4.932, 6.019], [1.937, 6.441, 5.777], [1.166, 7.307, 9.836], [5.473, 0.71, 6.668], [6.35, 5.404, 11.995], [7.048, 4.171, 8.072], [7.273, 6.718, 12.315], [9.766, 10.467, 7.783], [10.493, 0.303, 12.359], [5.605, 8.082, 9.992], [3.568, 9.546, 9.438], [3.01, 0.57, 9.401], [4.856, 3.446, 9.387], [9.839, 6.923, 11.688], [3.003, 5.303, 5.239], [2.064, 6.485, 7.402], [8.936, 0.173, 11.829], [6.921, 4.0, 12.734], [2.08, 3.402, 9.395], [4.331, 1.204, 20.054], [3.913, 1.186, 6.512], [8.383, 7.636, 11.491], [6.406, 3.831, 9.522], [4.757, 9.947, 11.804], [1.865, 5.861, 11.926], [9.46, 9.825, 6.293], [6.544, 5.189, 10.404], [7.665, 1.368, 8.125], [1.809, 9.397, 6.034], [8.077, 7.744, 9.886], [6.841, 5.403, 7.016], [6.835, 9.361, 8.044], [8.419, 9.152, 12.126], [0.563, 3.334, 9.98], [6.793, 7.977, 8.899], [0.389, 10.054, 5.509], [3.007, 0.001, 5.802], [4.177, 0.96, 11.94], [3.948, 2.685, 5.793], [3.46, 4.205, 9.111], [1.074, 7.456, 8.238], [0.328, 6.162, 5.472], [9.141, 1.09, 8.799], [9.542, 6.713, 6.35], [5.003, 4.106, 16.385], [3.537, 4.511, 7.566], [3.945, 1.415, 10.411], [5.355, 1.895, 12.533], [0.059, 4.86, 10.216], [3.166, 1.264, 7.957], [1.465, 8.93, 7.597], [0.668, 2.628, 11.444], [3.51, 7.758, 11.466], [2.218, 7.992, 5.272], [2.627, 1.103, 12.562], [6.828, 2.448, 12.092], [8.254, 5.712, 6.237], [1.552, 0.543, 10.158], [6.946, 0.243, 7.174], [1.23, 1.122, 11.67], [9.815, 8.795, 23.324], [2.811, 2.298, 21.755], [8.06, 4.702, 23.75], [8.064, 0.887, 22.235], [9.809, 2.3, 21.752], [4.562, 0.887, 22.238], [4.618, 5.429, 17.818], [9.3, 0.224, 18.352], [2.812, 7.545, 21.738], [1.063, 9.939, 23.756], [4.958, 8.842, 19.614], [8.066, 9.944, 23.756], [9.813, 5.018, 21.936], [6.314, 8.796, 23.328], [6.312, 10.272, 21.946], [1.065, 6.133, 22.218], [1.084, 10.114, 16.234], [3.352, 4.08, 18.834], [4.56, 9.943, 23.761], [8.44, 3.502, 18.95], [9.818, 7.546, 21.736], [2.814, 3.551, 23.336], [6.312, 3.554, 23.332], [8.061, 2.258, 23.707], [2.703, 2.334, 19.572], [9.811, 3.552, 23.334], [9.814, 10.272, 21.94], [8.041, 7.224, 17.936], [0.975, 10.378, 18.185], [7.085, 7.626, 16.123], [4.564, 2.256, 23.712], [3.402, 9.881, 14.339], [6.428, 7.333, 19.451], [1.063, 0.886, 22.234], [4.612, 0.022, 18.453], [1.038, 1.015, 20.024], [1.063, 7.497, 23.694], [9.711, 7.328, 19.545], [1.063, 4.696, 23.752], [8.257, 5.067, 17.625], [8.315, 8.986, 15.586], [9.428, 3.69, 16.141], [6.313, 5.019, 21.93], [8.066, 7.503, 23.689], [6.308, 2.298, 21.751], [2.815, 5.016, 21.938], [3.1, 7.789, 19.659], [8.064, 6.136, 22.216], [0.141, 2.087, 17.634], [4.564, 4.7, 23.752], [8.048, 6.266, 20.205], [2.813, 8.794, 23.326], [0.928, 3.561, 19.742], [9.787, 2.282, 19.563], [1.059, 2.253, 23.709], [4.623, 6.351, 20.018], [10.061, 5.744, 18.24], [8.134, 8.945, 19.829], [6.315, 7.549, 21.737], [2.721, 9.567, 18.914], [2.842, 6.558, 18.066], [6.411, 5.099, 18.618], [6.623, 2.415, 15.419], [1.155, 6.515, 20.118], [4.567, 7.502, 23.689], [4.744, 5.592, 12.31], [2.579, 0.802, 15.609], [2.813, 10.27, 21.942], [3.612, 7.536, 15.392], [2.697, 1.278, 17.772], [4.564, 6.135, 22.217], [1.469, 5.13, 18.573], [1.295, 4.163, 16.797], [4.167, 8.898, 15.29], [5.714, 8.913, 15.061], [7.103, 10.422, 15.158], [5.529, 7.274, 17.523], [8.013, 0.984, 20.12], [7.646, 3.938, 14.873], [10.072, 9.27, 15.58], [7.55, 5.698, 15.814], [7.957, 1.324, 12.528], [0.972, 2.214, 15.301], [6.711, 3.645, 20.031], [5.329, 1.852, 17.519], [0.304, 3.048, 16.402], [5.315, 2.584, 16.168], [6.775, 10.251, 18.231], [4.009, 9.855, 16.582], [0.32, 8.599, 18.63], [4.119, 2.063, 15.329], [8.021, 10.301, 19.093]]}, "structure_after_r2SCAN": {"cell_angstrom": [10.5, 10.5, 29.0], "elements": "O O Si O Si O Si O O O O Si O Si O O Si O O O O O O Si O O O O Si O O O Si Si Si O O Si O O Si O Si O O Si Si O O Si O Si Si O Si Si O O O O O O O O O O O Si O O Si Si Hf O O Hf O Hf Hf O O O O O O Hf O Hf O O O O O Hf Hf O Hf Hf O O Hf Hf O O Hf Hf Hf O O Hf O Hf O O O O O O Hf Hf O O O Hf O Hf O O O O O O O O O O O O Hf O O O Hf Hf O P O Li O O Li Li O O O Li O P P O O O O P", "tags": "11100011000100101010111111001111011110100100110001010000101110011011010122222211221222221121222212211121121121211122221212121121112111112112112111111111111111111111", "positions_angstrom": [[7.061, 2.66, 10.449], [3.499, 5.554, 9.993], [0.604, 6.229, 10.941], [10.055, 2.446, 9.035], [4.059, 4.326, 6.085], [10.076, 6.903, 7.877], [3.43, 6.156, 11.5], [8.942, 0.371, 10.22], [9.13, 8.247, 5.998], [6.52, 6.773, 7.84], [8.006, 0.011, 5.93], [4.374, 8.835, 10.637], [5.602, 4.932, 6.019], [1.937, 6.441, 5.777], [1.166, 7.304, 9.832], [5.473, 0.71, 6.668], [6.356, 5.388, 11.986], [7.048, 4.171, 8.072], [7.277, 6.707, 12.309], [9.766, 10.467, 7.783], [10.497, 0.278, 12.335], [5.591, 8.054, 9.962], [3.558, 9.538, 9.416], [2.991, 0.558, 9.394], [4.853, 3.442, 9.389], [9.843, 6.928, 11.685], [3.003, 5.303, 5.239], [2.064, 6.485, 7.402], [8.944, 0.157, 11.809], [6.946, 3.981, 12.689], [2.074, 3.406, 9.376], [4.36, 0.936, 19.687], [3.913, 1.186, 6.512], [8.383, 7.63, 11.488], [6.404, 3.83, 9.519], [4.822, 9.966, 11.708], [1.866, 5.868, 11.934], [9.46, 9.825, 6.293], [6.545, 5.19, 10.391], [7.665, 1.368, 8.125], [1.809, 9.397, 6.034], [8.076, 7.739, 9.882], [6.841, 5.403, 7.016], [6.835, 9.361, 8.044], [8.407, 9.148, 12.108], [0.568, 3.333, 9.981], [6.793, 7.977, 8.899], [0.389, 10.054, 5.509], [3.007, 0.001, 5.802], [4.189, 0.946, 11.911], [3.948, 2.685, 5.793], [3.459, 4.208, 9.116], [1.074, 7.456, 8.238], [0.328, 6.162, 5.472], [9.141, 1.09, 8.799], [9.542, 6.713, 6.35], [5.042, 3.824, 16.055], [3.537, 4.511, 7.566], [3.897, 1.425, 10.401], [5.358, 1.91, 12.45], [0.062, 4.858, 10.224], [3.166, 1.264, 7.957], [1.465, 8.93, 7.597], [0.689, 2.619, 11.44], [3.523, 7.757, 11.452], [2.218, 7.992, 5.272], [2.632, 1.058, 12.564], [6.841, 2.433, 12.058], [8.254, 5.712, 6.237], [1.535, 0.529, 10.148], [6.946, 0.243, 7.174], [1.23, 1.106, 11.664], [9.855, 8.547, 22.96], [2.851, 2.05, 21.391], [8.1, 4.454, 23.386], [8.103, 0.639, 21.871], [9.849, 2.052, 21.388], [4.602, 0.639, 21.874], [4.655, 5.159, 17.483], [9.34, -0.0, 18.012], [2.851, 7.297, 21.374], [1.103, 9.691, 23.392], [4.988, 8.579, 19.24], [8.106, 9.696, 23.392], [9.853, 4.77, 21.572], [6.353, 8.548, 22.964], [6.351, 10.024, 21.582], [1.104, 5.885, 21.854], [1.121, 9.868, 15.864], [3.38, 3.808, 18.478], [4.599, 9.695, 23.397], [8.488, 3.241, 18.606], [9.858, 7.298, 21.372], [2.853, 3.303, 22.972], [6.352, 3.306, 22.967], [8.1, 2.01, 23.343], [2.734, 2.068, 19.215], [9.851, 3.304, 22.97], [9.854, 10.024, 21.576], [8.054, 6.962, 17.589], [0.999, 10.107, 17.813], [7.118, 7.35, 15.774], [4.604, 2.008, 23.348], [3.449, 9.628, 14.003], [6.462, 7.073, 19.099], [1.103, 0.638, 21.87], [4.637, -0.248, 18.093], [1.076, 0.753, 19.655], [1.102, 7.249, 23.33], [9.75, 7.097, 19.179], [1.103, 4.448, 23.388], [8.287, 4.82, 17.315], [8.396, 8.667, 15.278], [9.461, 3.433, 15.793], [6.353, 4.771, 21.566], [8.105, 7.255, 23.325], [6.348, 2.05, 21.387], [2.854, 4.768, 21.574], [3.135, 7.513, 19.299], [8.103, 5.888, 21.852], [0.198, 1.84, 17.274], [4.604, 4.452, 23.388], [8.105, 6.013, 19.832], [2.852, 8.546, 22.962], [0.96, 3.309, 19.385], [9.826, 2.015, 19.199], [1.098, 2.005, 23.344], [4.655, 6.086, 19.659], [10.096, 5.497, 17.896], [8.184, 8.706, 19.473], [6.355, 7.301, 21.373], [2.716, 9.289, 18.581], [2.879, 6.286, 17.707], [6.443, 4.834, 18.292], [6.691, 2.162, 15.095], [1.202, 6.306, 19.744], [4.606, 7.254, 23.325], [4.754, 5.572, 12.296], [2.6, 0.564, 15.244], [2.852, 10.022, 21.578], [3.728, 7.267, 14.952], [2.736, 1.008, 17.403], [4.603, 5.887, 21.853], [1.495, 4.871, 18.219], [1.322, 3.927, 16.438], [4.23, 8.652, 14.942], [5.78, 8.719, 14.748], [7.208, 10.153, 14.962], [5.553, 6.998, 17.172], [8.015, 0.736, 19.757], [7.812, 3.682, 14.634], [10.183, 8.776, 15.403], [7.597, 5.426, 15.492], [7.978, 1.32, 12.482], [1.007, 1.989, 14.931], [6.75, 3.368, 19.665], [5.377, 1.569, 17.17], [0.341, 2.804, 16.046], [5.371, 2.312, 15.828], [6.824, 9.982, 17.848], [4.008, 9.554, 16.249], [0.272, 8.32, 18.103], [4.189, 1.775, 14.985], [8.054, 10.056, 18.734]]}, "run_times": ["melt and quench of 2 cells with the learned potential PET-MAD, 64 runs (164 atoms): 2,331 to 5,961 s each on 4 vCPUs (AMD EPYC, Intel Xeon).", "r²SCAN relaxation, 128 runs (164 atoms): 110 to 1,378 s each on 16 vCPUs (AMD EPYC, Intel Xeon).", "HSE06 single point, 4 runs (164 atoms): 411 to 694 s each on 16 vCPUs (AMD EPYC, Intel Xeon)."]}